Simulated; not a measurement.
{"material": "amorphous Nb₀.₇Hf₀.₃O₂.₃₅ on 4H-SiC", "family": "amorphous insulators on GaN and silicon carbide", "design": {"channel": "4H-SiC", "host": "Nb", "guest": "Hf", "share": 0.3, "nitrogen": 0}, "what": "one cell of amorphous Nb₀.₇Hf₀.₃O₂.₃₅", "formula": "Hf9Nb20O68", "method": "Quenched from the melt with the learned potential PET-MAD, which also gave the vibrations, and relaxed with its cell in r²SCAN (our DFT code). The gap with vibrations is from one snapshot, so its difference from the gap at rest is noisy. A gap is at Γ. It passes over one filled level for every 20 anions, and up to as many empty ones that are spread over fewer than ten atoms. Our DFT code is version 0.2.0, and VASP is version 6.6.1, in our patched build r10. PET-MAD gives forces in two ways, as the gradient of its energy and by a quicker direct prediction, which needn't agree with it. This cell was quenched with the gradient, and the glasses in the method's own check against measurements with the direct forces. The optical permittivity is from r²SCAN in VASP.", "check_against_measurements": {"summary": "Barriers for holes were compared with 18 photoemission values from three groups, mostly of simple oxides on GaN. A change of insulator within one group's values was 0.63 eV off, against 1.03 eV for predicting no change, but among the metal oxides alone it was hardly better than predicting no change. Barriers for electrons failed the same check (1.6 eV off, no better than no change), and oxynitrides, the interface's own dipole and the other properties are unchecked.", "properties": {"barrier for holes": {"bar": "missed, with an error in a change of 0.63 eV, where 0.5 was allowed and predicting no change gives 1.03", "least_change_taken_as_resolved": "0.65 eV"}}, "failed": {"barrier for electrons": "an error in a change of 1.63 eV, against a bar of 0.50 and 1.60 for predicting no change"}}, "known_limit": "Against 12 measured cases on GaN and SiC, ten of this method's conduction edges were within about 0.8 eV, as often high as low. MgO's was about 3 eV too low, and that of an oxide of Al and Ti 1.5 eV too high. So a change in the barrier for electrons between insulators was no better than predicting none.", "caveats": ["By our own rule, a cell is partly crystallised if its cations' strongest Bragg peak is over half a perfect crystal's. Glassy ones have 0.15 to 0.4 of it, and some lie between.", "The hybrid's gaps of these glasses can miss those of real films by about 2 eV either way. Silica's is 9.9 eV against a measured 8.9 (Afanas'ev and Stesmans, 2000), and MgO's barriers on GaN are 2.3 eV for holes and 0.1 for electrons, against a measured 1.2 and 2.8 (Supardan and colleagues, 2019)."], "quench_ps": 13.8, "partly_crystallised": false, "density_g_cm3": 5.516, "optical_permittivity_zz": 4.546, "gap_ev": {"r2scan": 3.598, "hse06": 4.659, "dielectric_dependent_pbe0": 5.151, "dielectric_dependent_pbe0_with_vibrations": 4.652}, "cations": {"Hf": {"anions_around": 6.444, "median_bond_angstrom": 2.097}, "Nb": {"anions_around": 5.45, "median_bond_angstrom": 1.943}}, "largest_force_left_ev_angstrom": 0.313, "structure_from_learned_potential": {"lattice_angstrom": [[11.282, 0.0, 0.0], [0.0, 11.282, 0.0], [0.0, 0.0, 11.282]], "sites_fractional": [["Nb", 0.5478, 0.3251, 0.7442], ["O", 0.5938, 0.7767, 0.2808], ["Nb", 0.9369, 0.0108, 0.4723], ["O", 0.4858, 0.2201, 0.1737], ["O", 0.1782, 0.9905, 0.0579], ["O", 0.3037, 0.4838, 0.4552], ["Nb", 0.8154, 0.0286, 0.1093], ["Hf", 0.9657, 0.2786, 0.287], ["Nb", 0.2364, 0.8769, 0.519], ["Nb", 0.4888, 0.177, 0.3365], ["Nb", 0.2111, 0.9527, 0.216], ["Nb", 0.3832, 0.2589, 0.0354], ["Nb", 0.5353, 0.8997, 0.1967], ["O", 0.7871, 0.4588, 0.5171], ["O", 0.1766, 0.7383, 0.6095], ["O", 0.2493, 0.6122, 0.7832], ["O", 0.8783, 0.8149, 0.6249], ["O", 0.6725, 0.0155, 0.1853], ["Hf", 0.1985, 0.1925, 0.4461], ["O", 0.8001, 0.5168, 0.9602], ["O", 0.8212, 0.9158, 0.4136], ["O", 0.0322, 0.1344, 0.398], ["O", 0.1327, 0.332, 0.334], ["O", 0.5159, 0.1668, 0.7507], ["O", 0.6154, 0.8946, 0.5661], ["O", 0.0232, 0.5537, 0.5357], ["Nb", 0.5141, 0.0018, 0.6524], ["O", 0.6545, 0.4522, 0.7906], ["O", 0.8667, 0.0728, 0.6032], ["Nb", 0.1189, 0.2457, 0.7748], ["O", 0.2767, 0.3263, 0.1444], ["O", 0.1849, 0.1028, 0.8178], ["O", 0.2566, 0.842, 0.3651], ["O", 0.4345, 0.939, 0.8073], ["O", 0.3687, 0.8795, 0.1636], ["Nb", 0.8522, 0.4966, 0.1116], ["O", 0.1335, 0.4262, 0.7719], ["O", 0.3591, 0.264, 0.3938], ["O", 0.4461, 0.4574, 0.2544], ["O", 0.9524, 0.6286, 0.1167], ["Nb", 0.4389, 0.51, 0.5441], ["O", 0.2033, 0.886, 0.7722], ["O", 0.2402, 0.2976, 0.9138], ["O", 0.0185, 0.7112, 0.8038], ["Hf", 0.8239, 0.0989, 0.783], ["O", 0.2973, 0.5487, 0.0007], ["O", 0.4635, 0.3546, 0.9167], ["Hf", 0.299, 0.4536, 0.851], ["O", 0.5805, 0.8786, 0.0275], ["O", 0.9014, 0.5295, 0.7367], ["O", 0.3869, 0.8762, 0.6021], ["O", 0.7859, 0.096, 0.9623], ["O", 0.7096, 0.5232, 0.1965], ["O", 0.4892, 0.0109, 0.3163], ["O", 0.6651, 0.9763, 0.7725], ["O", 0.721, 0.2461, 0.6775], ["O", 0.5449, 0.5725, 0.4343], ["Nb", 0.7423, 0.7868, 0.5453], ["O", 0.2431, 0.0939, 0.2828], ["O", 0.9239, 0.349, 0.1202], ["O", 0.9586, 0.2222, 0.7968], ["O", 0.9056, 0.1292, 0.1976], ["Nb", 0.2839, 0.4335, 0.2822], ["O", 0.7415, 0.7396, 0.8768], ["Nb", 0.9037, 0.568, 0.4288], ["Nb", 0.6106, 0.84, 0.871], ["O", 0.2495, 0.042, 0.518], ["O", 0.1541, 0.7689, 0.1382], ["Hf", 0.2773, 0.9797, 0.9099], ["O", 0.4135, 0.6438, 0.6239], ["O", 0.1501, 0.2453, 0.6123], ["Hf", 0.0297, 0.8623, 0.7258], ["O", 0.237, 0.5729, 0.2235], ["Hf", 0.0848, 0.5885, 0.7021], ["O", 0.311, 0.7897, 0.9478], ["Hf", 0.5638, 0.5925, 0.2611], ["O", 0.8479, 0.2548, 0.4202], ["O", 0.5081, 0.7235, 0.8228], ["Nb", 0.9985, 0.7752, 0.1971], ["O", 0.6241, 0.2511, 0.3885], ["O", 0.0604, 0.9244, 0.5467], ["O", 0.6999, 0.6673, 0.6575], ["O", 0.9182, 0.4599, 0.3079], ["O", 0.4606, 0.666, 0.133], ["O", 0.0533, 0.9226, 0.276], ["Nb", 0.3061, 0.688, 0.0823], ["O", 0.7693, 0.674, 0.424], ["O", 0.9822, 0.6982, 0.3408], ["O", 0.9371, 0.974, 0.8165], ["Nb", 0.7269, 0.309, 0.5195], ["Nb", 0.7639, 0.5794, 0.7958], ["Hf", 0.3428, 0.7619, 0.75], ["O", 0.8827, 0.8732, 0.1142], ["O", 0.4916, 0.1004, 0.5311], ["O", 0.3819, 0.1065, 0.9873], ["O", 0.3999, 0.4126, 0.7052], ["O", 0.5611, 0.3729, 0.5753]]}, "structure_after_r2scan": {"lattice_angstrom": [[10.879, -0.237, -0.044], [-0.237, 11.482, 0.377], [-0.044, 0.377, 10.99]], "sites_fractional": [["Nb", 0.5518, 0.3029, 0.7497], ["O", 0.5979, 0.7984, 0.3295], ["Nb", 0.9279, 0.0021, 0.4621], ["O", 0.4929, 0.2085, 0.1767], ["O", 0.1587, 0.9856, 0.0557], ["O", 0.2993, 0.4623, 0.4709], ["Nb", 0.8163, 0.0315, 0.108], ["Hf", 0.9671, 0.2811, 0.2848], ["Nb", 0.2441, 0.8717, 0.5221], ["Nb", 0.4999, 0.1675, 0.3452], ["Nb", 0.2081, 0.9479, 0.2163], ["Nb", 0.4005, 0.2531, 0.0309], ["Nb", 0.5344, 0.901, 0.2043], ["O", 0.7647, 0.4493, 0.5005], ["O", 0.1591, 0.743, 0.6095], ["O", 0.192, 0.6245, 0.8315], ["O", 0.8955, 0.8453, 0.5596], ["O", 0.6625, 0.0257, 0.1778], ["Hf", 0.2048, 0.167, 0.4515], ["O", 0.7671, 0.5253, 0.96], ["O", 0.7982, 0.9381, 0.3773], ["O", 0.0303, 0.1287, 0.3907], ["O", 0.1441, 0.3163, 0.3402], ["O", 0.4877, 0.1568, 0.7292], ["O", 0.6068, 0.8999, 0.5591], ["O", 0.0097, 0.5573, 0.5334], ["Nb", 0.4955, 0.0066, 0.6315], ["O", 0.6286, 0.4852, 0.7567], ["O", 0.8554, 0.0751, 0.5824], ["Nb", 0.1368, 0.2445, 0.7734], ["O", 0.3041, 0.3331, 0.1501], ["O", 0.1979, 0.1034, 0.8263], ["O", 0.2708, 0.8394, 0.3674], ["O", 0.4324, 0.9395, 0.7999], ["O", 0.3728, 0.9163, 0.1454], ["Nb", 0.8395, 0.5037, 0.1094], ["O", 0.1354, 0.4239, 0.7575], ["O", 0.3676, 0.253, 0.3953], ["O", 0.4619, 0.4771, 0.2865], ["O", 0.9544, 0.6331, 0.0936], ["Nb", 0.4274, 0.4926, 0.571], ["O", 0.1929, 0.8803, 0.7823], ["O", 0.2614, 0.3085, 0.9179], ["O", 0.96, 0.7083, 0.7742], ["Hf", 0.8231, 0.0967, 0.7704], ["O", 0.354, 0.5518, 0.9982], ["O", 0.5265, 0.316, 0.9247], ["Hf", 0.2941, 0.4776, 0.8414], ["O", 0.5935, 0.8717, 0.036], ["O", 0.8851, 0.5018, 0.7444], ["O", 0.3905, 0.838, 0.6084], ["O", 0.7913, 0.0964, 0.9537], ["O", 0.7131, 0.543, 0.2133], ["O", 0.492, 0.0044, 0.3291], ["O", 0.6609, 0.9858, 0.7642], ["O", 0.7162, 0.249, 0.69], ["O", 0.523, 0.603, 0.4813], ["Nb", 0.7247, 0.803, 0.5009], ["O", 0.247, 0.0785, 0.2961], ["O", 0.9046, 0.3573, 0.1173], ["O", 0.972, 0.2142, 0.7883], ["O", 0.9086, 0.136, 0.1908], ["Nb", 0.2981, 0.4204, 0.2865], ["O", 0.737, 0.7474, 0.8698], ["Nb", 0.8871, 0.5571, 0.4213], ["Nb", 0.611, 0.846, 0.8701], ["O", 0.3367, 0.0395, 0.5422], ["O", 0.1668, 0.7644, 0.1504], ["Hf", 0.2812, 0.9732, 0.9191], ["O", 0.3618, 0.5898, 0.69], ["O", 0.1699, 0.2324, 0.6097], ["Hf", 0.0206, 0.8613, 0.712], ["O", 0.232, 0.5539, 0.2122], ["Hf", 0.053, 0.5808, 0.7089], ["O", 0.3146, 0.7876, 0.9616], ["Hf", 0.5809, 0.616, 0.3066], ["O", 0.8563, 0.2621, 0.4295], ["O", 0.5022, 0.7271, 0.8255], ["Nb", 0.9957, 0.7702, 0.18], ["O", 0.6345, 0.2774, 0.3507], ["O", 0.0995, 0.9687, 0.5454], ["O", 0.724, 0.6972, 0.638], ["O", 0.933, 0.4614, 0.3041], ["O", 0.4611, 0.7036, 0.1803], ["O", 0.0485, 0.9104, 0.2804], ["Nb", 0.3154, 0.6715, 0.0945], ["O", 0.7482, 0.6654, 0.4062], ["O", 0.9625, 0.6956, 0.3264], ["O", 0.9303, 0.9668, 0.8004], ["Nb", 0.711, 0.2914, 0.5075], ["Nb", 0.7552, 0.5889, 0.7853], ["Hf", 0.3268, 0.7523, 0.7719], ["O", 0.8797, 0.8787, 0.1066], ["O", 0.5774, 0.1278, 0.5214], ["O", 0.3844, 0.106, 0.9873], ["O", 0.3941, 0.3801, 0.7261], ["O", 0.546, 0.3624, 0.5691]]}, "run_times": ["r²SCAN and HSE06 on the channel's crystal in our DFT code (8 atoms): 8 s on 16 vCPUs (Intel Xeon).", "melt and quench of the insulator on the channel with PET-MAD, 10 runs (274 atoms): 1,263 to 2,039 s each on 16 vCPUs (AMD EPYC).", "r²SCAN relaxation of the stack in our DFT code, 10 runs (370 atoms): 253 to 561 s each on 16 vCPUs (AMD EPYC, Intel Xeon).", "melt, quench and vibrations of the glass with PET-MAD, on its energy's gradient, 6 runs (97 atoms): 3,056 to 4,097 s each on 4 vCPUs (AMD EPYC).", "r²SCAN relaxation of the glass in our DFT code, 6 runs (97 atoms): 85 to 609 s each on 16 vCPUs (AMD EPYC).", "levels of the glass in our DFT code, once with HSE06 and twice with dielectric-dependent PBE0, 6 runs (97 atoms): 247 to 497 s each on 16 vCPUs (AMD EPYC, Intel Xeon)."]}